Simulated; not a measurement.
{"formula": "Tl3TaS4", "space_group": "I-43m", "property": "relaxed structure and ground state", "method": {"name": "r²SCAN", "program": "dft", "spin_orbit_shift_from": {"band gap": "r²SCAN+SOC", "formation energy": "r²SCAN+SOC"}, "in_general": "The crystal is relaxed with density functional theory in a plane-wave PAW code, using r²SCAN, a meta-GGA functional, with spin. DFT starts from a learned potential's guess (PET-MAD or PET-OMat) where that lies near the starting structure, and from the starting structure too where the guess goes far. A few collinear magnetic orders are tried wherever a moment survives, and the relaxation keeps the starting symmetry unless such an order lowers it. All this is at 0 K, for perfectly ordered crystals, without zero-point energy, spin–orbit coupling, a Hubbard U or long-range dispersion forces."}, "values": {"volume_Å3_per_atom": 29.06, "density_g_per_cm3": 6.59, "formation_energy_eV_per_atom": -0.817, "cohesive_energy_eV_per_atom": 4.07, "band_gap_eV": 2.88, "least_direct_gap_eV": 2.96, "formation_energy_with_spin_orbit_eV_per_atom": -0.757, "band_gap_with_spin_orbit_eV": 2.32, "magnetic_order": "none"}, "structure": {"cell": {"a": 7.747}, "sites": [["Tl", "6b", 0, 0.5, 0.5], ["Ta", "2a", 0, 0, 0], ["S", "8c", 0.1698, 0.1698, 0.1698]], "relaxed_in": "r²SCAN", "starting_structure": "a measured one from the Crystallography Open Database", "before_relaxation": {"space_group": "I-43m", "cell": {"a": 7.67}, "sites": [["Tl", "6b", 0, 0.5, 0.5], ["Ta", "2a", 0, 0, 0], ["S", "8c", 0.18, 0.18, 0.18]]}}, "measured": ["Measured at an unlisted temperature: a = 7.670 Å (Crevecoeur, Acta Crystallographica 17, 757, 1964; COD 2310548). The relaxed volume is 3.0% larger. In the measured cell, the relaxed fractional coordinates put every atom within 0.14 Å of its measured place. One Ta atom's 4 nearest S in the measured crystal lie at a mean of 2.39 Å, and in the relaxed one the same atoms lie at a mean of 2.28 Å. Either the calculation or the measurement may be at fault, since published coordinates are often much less sure than the cell."], "notes_on_the_results": {"notes": ["Relaxed Tl₃TaS₄: space group I-43m, 8 atoms in the primitive cell, 29.06 Å³ per atom, 6.59 g/cm³", "Neighbours: Tl has 4 S at 3.16 Å [TlS₄, with angles of 72 and 131°]. Ta has 4 S at 2.28 Å [TaS₄ tetrahedron]. S has 1 Ta at 2.28 Å and 3 Tl at 3.16 Å. The shortest Tl–Tl distance is 3.87 Å and Tl–Ta 3.87 Å.", "Formation energy: −0.817 eV per atom, from hcp Tl (space group P6_3/mmc), bcc Ta (space group Im-3m) and orthorhombic S₈ (space group Fddd).", "Magnetism: no moments survive from a start with parallel spins.", "Band gap (r²SCAN): 2.88 eV, indirect, from N to H. The least direct gap is 2.96 eV, at N.", "Band gap in r²SCAN, with spin–orbit coupling: 2.32 eV, against 2.88 eV without it. With it the least direct gap is 2.48 eV.", "In r²SCAN the coupling raises the formation energy by 0.060 eV per atom, to −0.757."]}, "run_times": {"this_calculation": ["r²SCAN single point, 2 runs (8 atoms): 7 s (4×4×4 k-mesh, spin-polarised) and 11 s (3×3×3 k-mesh) on 4 vCPUs (Intel Xeon).", "r²SCAN relaxation, 2 runs (8 atoms): 7 s (4×4×4 k-mesh, 4 steps) and 9 s (6×6×6 k-mesh, 2 steps) on 4 vCPUs (Intel Xeon 6975P-C).", "r²SCAN single point with band energies, 2 runs (8 atoms, 4×4×4 k-mesh): 6 s (bands at 19 k-points) and 6 s (bands at 8 k-points) on 4 vCPUs.", "r²SCAN+SOC single point with band energies (8 atoms, 3×3×3 k-mesh, bands at 7 k-points): 7 s on 4 vCPUs (AMD EPYC 9R45).", "r²SCAN+SOC single point with band energies (8 atoms, 3×3×3 k-mesh, with a search for the band edges over many further k-points): 3 s on one H100 GPU.", "Together these used 3.5 vCPU-minutes and 3 s of an H100."]}}